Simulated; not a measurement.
{"formula": "Y2ZnIn2", "space_group": "Amm2", "property": "orbital make-up of the electronic states", "method": {"name": "r²SCAN, with Löwdin's projections of the states", "program": "our DFT code", "known_error": "In our tests on 61 crystals, our DFT code and VASP agreed within 0.05 eV on a centre and 1 point on a share nine times in ten, but another choice of orbitals often changes a share by 10 to 60% of itself, and typically moves a centre by 0.1 eV, or by 0.3 for an early metal's d and 0.7 for a metal's p."}, "notes": ["Our DFT code projects the states on free atoms' orbitals, made orthogonal by Löwdin's method, and our own script averages over energy, so counts and shares are approximate.", "A shell's centre is the mean energy of the middle 80% of its filled states, over all its element's atoms, and its marks are the means around their 10% and 90% points. Its count includes its share of the bonds, so a formally empty shell has one too.", "In our tests against measurement (in arXiv:1505.05245 and arXiv:2007.11150), r²SCAN put the d states of Zn and Cd 1.6 to 3.2 eV too high.", "Energies are from the Fermi level, and states are counted down to −17 eV. A shell may have gaps between its marks, so its centre is a mean and needn't be a level. Weight in a distant band can pull a mark far out, and the centre too.", "Densities of states are of both spins, and are converged to about 5%, except beside narrow peaks and in dips. Those at the Fermi level are averaged over about 0.1 eV, so beside a steep edge they take in its tail.", "The rest of the states lies in shells that aren't named, such as most elements' outer s, or in no orbital, as between the atoms. Most metals' empty p shells aren't projected on, so their neighbours' counts and shares take in part of that weight.", "The d shell of Y is wide enough to take in part of the neighbours' states, so its weight in the filled states and at the Fermi level can be too high.", "These states are calculated without spin–orbit coupling, which would split In 5p."], "caution": "The crystal's structure or ground state is in some doubt; see the notes after the results.", "values": {"filled_shells": {"Y 4d": {"electrons_per_atom": 2.2, "centre_eV": -1.77, "lower_mark_eV": -5.6, "upper_mark_eV": -0.2}, "Zn 3d": {"electrons_per_atom": 9.9, "centre_eV": -7.36, "lower_mark_eV": -7.5, "upper_mark_eV": -7.2}, "In 5s": {"electrons_per_atom": 1.2, "centre_eV": -5.84, "lower_mark_eV": -7.8, "upper_mark_eV": -2.7}, "In 5p": {"electrons_per_atom": 2.5, "centre_eV": -2.26, "lower_mark_eV": -5.8, "upper_mark_eV": -0.5}}, "states_at_the_fermi_level_per_eV_per_atom": 0.62, "mean_states_per_eV_per_atom_in_ranges_from_the_fermi_level": {"−1.5 to 0 eV": 0.63, "−0.3 to 0 eV": 0.7, "0 to 0.3 eV": 0.51, "0 to 1.5 eV": 0.48}, "shares_at_the_fermi_level_percent": {"Y 4d": 67, "In 5p": 22, "In 5s": 1, "the rest": 10}, "states_at_the_fermi_level_per_eV_per_atom_of_its_element": {"Y 4d": 1.03, "Zn 3d": 0.014, "In 5s": 0.017, "In 5p": 0.33}}, "structure": {"cell": {"a": 3.541, "b": 4.578, "c": 14.84}, "sites": [["Y", "2a", 0, 0, 0], ["Y", "2a", 0, 0, 0.2349], ["Zn", "2b", 0.5, 0, 0.4188], ["In", "2b", 0.5, 0, 0.6124], ["In", "2b", 0.5, 0, 0.8215]], "relaxed_in": "r²SCAN", "starting_structure": "a calculated one from the Alexandria database"}, "ground_state": {"method": "r²SCAN", "program": "our DFT code", "energy_above_hull_meV_per_atom": 58, "magnetic_order": "ferromagnetic", "kind_of_order_is_decided_in_this_method": false}, "notes_on_the_results": {"notes": ["Within 1.5 eV of the Fermi level the density of states, per eV and atom and averaged over about 0.1 eV, is highest (0.75) at the upper end of that range. Within 1.5 eV of the Fermi level it is lowest (0.30) at +0.70 eV.", "The remaining notes are on the crystal's structure and ground state.", "The magnetic order is undecided, since a rougher run with opposed spins, which are slight within the atomic spheres, ended near or below parallel spins and wasn't followed up. DFT often gives a metal weak moments that the real one lacks, so this one's may not be real."]}, "run_times": {"this_property": ["Our DFT code, r²SCAN single point with density of states (5 atoms, 640 k-points, 4,275-point k-mesh for the density of states, spin-polarised): 65 s on 16 vCPUs (AMD EPYC)."]}}